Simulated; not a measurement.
{"formula": "Sc3Zr2Fe2", "space_group": "C2/m", "property": "altermagnetism and spin splitting", "method": {"name": "r²SCAN", "program": "dft", "known_error": "Its classing of a given order agreed with a second analysis for all 137 antiferromagnets in our tests, so it is as sure as the calculated order and structure."}, "notes": ["These values belong to the calculated collinear order, which may well not be the real one, and another order would have others.", "The remaining notes are on the crystal's structure and ground state.", "r²SCAN puts the magnetic metals Cr, Fe and Co too low in energy beside many of their compounds, so one that has been made can seem unstable, most of all where that element is among its competing phases.", "r²SCAN can give a metal moments that are too large, or that the real one lacks, and can choose the wrong order."], "structure": {"cell": {"a": 11.319, "b": 3.461, "c": 7.83, "beta": 113.77}, "sites": [["Sc", "2a", 0, 0, 0], ["Sc", "4i", 0.1195, 0, 0.4374], ["Zr", "4i", 0.3421, 0, 0.1845], ["Fe", "4i", 0.3205, 0, 0.7928]], "relaxed_in": "r²SCAN", "starting_structure": "a calculated one from the Alexandria database"}, "values": {"is_altermagnet": false, "largest_spin_moment_within_a_sphere_μB": 1.97}, "ground_state": {"method": "r²SCAN", "program": "dft", "energy_above_hull_meV_per_atom": 148, "magnetic_order": "antiferromagnetic"}, "notes_on_the_results": {"notes": ["In the calculated order, spins are parallel out to 3.46 Å, and opposed in all of the Fe–Fe pairs at 4.05 Å and in all at 4.50 Å. The real crystal's pattern can be another.", "It isn't an altermagnet, since an inversion takes one spin's atoms to the other's, which makes the two spins' bands the same at every k-point. None of the orders that were searched is one."]}}